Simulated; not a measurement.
{"formula": "HfZrO4", "space_group": "P2_1", "property": "point defect", "of": {"defect": "Na on Zr's site"}, "method": {"name": "HSE06 supercell at one k-point, with the atoms relaxed from where r²SCAN left them after a search in PBEsol, and corrected for its size, with r²SCAN's changes of energy in a larger supercell of 192 atoms", "program": "VASP 6.6.1, with our DFT code for the band gap and the permittivities, and pydefect 0.10.1 for the correction", "known_error": "This sort of defect wasn't checked systematically, but donors' levels deeper than 0.1 eV were 0.3 eV from measured ones on average, and anion vacancies' 0.5 eV; it binds localised holes less deeply than our study in r²SCAN, by up to 2 eV in the widest gaps; those tests had no larger supercell and no relaxation in the hybrid. This method failed a later check on impurities of many sorts, though it would have passed without the cases in Ge. It missed 11 of 52 measured levels, and we allowed at most a fifth. With each missed one put at a band edge, it was off by 17% of the gap on average, and a guess of mid-gap by 24%. That leaves out 54 more, which it hadn't settled or hadn't been run for. Of the 33 in hosts other than Ge it missed 2, and was off by 9%, against that guess's 24%."}, "notes": ["Charges from +1 to −3 were calculated, in a supercell of 96 atoms whose images lie 10.5 Å apart. There, at one mean-value k-point, away from Γ, VASP relaxed 52 defect structures with PBEsol, and then, with r²SCAN, the best at each charge that the defect held. A relaxation stops, often at its first step in the second functional, once it is predicted to gain under 4 meV more in the first or 8 meV in the second, and that gain is counted. One that runs out of steps may have up to 50 meV left. The size correction (after Kumagai and Oba) uses a static permittivity of 20 to 26 by axis.", "Each charge's spin was chosen at a k-point that splits degenerate levels, and in PBEsol unless another came close there, so a higher one may be the true one. This Na has no valence electron left to give once the defect's charge is −3, so at −1 the further holes are on the host's atoms. Only the nearest neighbours are listed, so longer bonds may be left out.", "The remaining notes are on the crystal's structure and ground state.", "The gap in r²SCAN is typically 20 to 30% too narrow, by our tests."], "caution": "Some of these results are doubtful; see the notes after them.", "structure": {"cell": {"a": 5.051, "b": 5.078, "c": 5.267, "beta": 90.03}, "sites": [["Hf", "2a", 0.2324, 0, 0.032], ["Zr", "2a", 0.2341, 0.5011, 0.4687], ["O", "2a", 0.0367, 0.2498, 0.7327], ["O", "2a", 0.0386, 0.7501, 0.7709], ["O", "2a", 0.428, 0.1387, 0.3662], ["O", "2a", 0.4338, 0.6433, 0.133]], "relaxed_in": "r²SCAN", "starting_structure": "an ordered model of a disordered alloy, made by putting other elements into a structure from the Materials Project or the Crystallography Open Database and relaxing it with the learned potential PET-OMat"}, "values": {"host_band_gap_eV": 5.74}, "ground_state": {"method": "r²SCAN", "program": "our DFT code", "energy_above_hull_meV_per_atom": 19, "magnetic_order": "none"}, "notes_on_the_results": {"notes": ["VASP then relaxed the perfect cell and six of the defect's structures in HSE06, on the same lattice. The perfect cell's atoms moved by up to 0.03 Å, which gained 0.05 eV, and the defect's structures were given the same moves beforehand. The valence-band top is the perfect cell's highest level, moved by r²SCAN's step from its k-point to the true top. The gap of 5.74 eV is HSE06's by our DFT code on r²SCAN's structure, plus the 0.03 eV by which relaxing widened it at the cell's k-point. These values leave out spin–orbit coupling, which narrows the ground state's gap by 0.03 eV.", "With r²SCAN, VASP also relaxed the states that are stable or nearly so in a larger supercell, of 192 atoms whose images lie 14.3 Å apart, and corrected them likewise. That changed their energies by +0.02 eV at +1, −0.15 eV at 0, −0.02 eV at −1, +0.03 eV at −2 and +0.01 eV at −3. HSE06 wasn't run in that cell, and its energies at those charges are given the same changes.", "As the Fermi level rises through the gap, the defect's charge goes from +1 to 0, then −1, then −3. (+1/0) lies 0.71 eV above the valence-band top and 5.02 eV below the conduction-band bottom. (0/−1) lies 1.17 eV above the valence-band top and 4.57 eV below the conduction-band bottom. (−1/−3) lies 1.49 eV above the valence-band top and 4.25 eV below the conduction-band bottom. It takes more than one electron at once (negative U), and there the charge −2 lies 0.26 eV higher.", "Counting from the valence-band top, the study from r²SCAN's energies, in HSE06's gap of 5.71 eV on r²SCAN's structure, has (+1/−1) at 0.98 eV; (−1/−2) at 1.30 eV; (−2/−3) at 1.40 eV. That study's energy at a charge of −2 isn't plain r²SCAN's, whose self-interaction tends to spread a carrier. The trapped hole's energy is taken from its orbital, as calculated in the same structure without that carrier. Not all of that study's levels are settled.", "At a charge of −3, it has 7 O at 2.19 to 2.50 Å, where Zr had 7 O at 2.04 to 2.28 Å. At a charge of −1, it has 7 O at 2.08 to 2.44 Å, where Zr had 7 O at 2.04 to 2.28 Å, and lies 0.3 Å off the site, and one O atom has moved 1.0 Å off its site, and two O have formed a bond of 1.48 Å. At a charge of 0, with one unpaired electron and 88% of the atoms' spin on two O, it has 6 O at 2.07 to 2.39 Å, where Zr had 7 O at 2.04 to 2.28 Å (of which 1 O is now 2.74 Å away), and lies 0.3 Å off the site, and one O atom has moved 1.0 Å off its site, and two O have formed a bond of 1.47 Å. At a charge of +1, with two unpaired electrons and 83% of the atoms' spin on four O, it has 6 O at 2.09 to 2.36 Å, where Zr had 7 O at 2.04 to 2.28 Å (of which 1 O is now 2.80 Å away), and lies 0.3 Å off the site, and one O atom has moved 1.2 Å off its site, and two O have formed a bond of 1.35 Å.", "The defect's own relaxation in HSE06 gained 0.09 eV at +1, 0.46 eV at 0, 0.05 eV at −1, 0.02 eV at −2 and 0.02 eV at −3. With self-interaction taken out, the study in r²SCAN traps a hole 1.40 eV from the valence-band top, at a charge of −2. Methods can differ by half an eV or more on such a carrier, even on one structure.", "The following capture's numbers are only for information, and aren't settled, since one of its two states isn't counted as stable. At a charge of −1 the defect can capture an electron from the conduction-band bottom, which frees 3.99 eV. The atoms then move, by 5.9 amu^½ Å in mass-weighted distance, and give 4.20 eV to phonons, which is more than that, so it gives off no light. Of that relaxation, 0.29 eV is the correction for the cell's size, mostly for the ions' polarisation beyond it. The motion and its forces are only those within the cell. By the forces that set off that motion, the phonons' mean energy is 45 meV, and so the Huang–Rhys factor is 93. The two states' parabolas cross 0.00 eV up, which is the classical barrier to capture without light. Any error in HSE06's gap passes into these energies. This capture is at the level (−1/−2), 1.75 eV above the valence-band top and 3.99 eV below the conduction-band bottom. That isn't among the levels above, since the state at a charge of −2 misses being stable by 0.26 eV where it comes nearest. In that state, with one unpaired electron and 75% of the atoms' spin on one O, it has 7 O at 2.19 to 2.50 Å, where Zr had 7 O at 2.04 to 2.28 Å.", "HSE06 often makes so wide a gap too narrow, by a few tenths of an eV or, in the widest, by over 2 eV, so levels may lie further from one edge or both than is given, and one just inside the true gap may be missed.", "The functionals HSE06 and DD-RSH-CAM agree that this defect can turn positive (a donor level) or negative (an acceptor level), and that it is stable at a charge of +1, 0, −1 and −3. A level counts here however deep it is, and needn't dope the crystal. Further charges may be stable in DD-RSH-CAM. The defect has no settled list of charges in r²SCAN. Of the levels that can be compared, (+1/0) differs most: HSE06 and DD-RSH-CAM put it 12% and 21% of the way up their gaps, and differ by 9% of the gap. Levels that aren't settled in r²SCAN are left out of this comparison, and the functionals may differ more on those. These results aren't independent: each hybrid starts from r²SCAN's structures and spins and tries no other charge, and r²SCAN takes HSE06's band edges."]}, "run_times": {"this_property": ["Our DFT code, r²SCAN single point (12 atoms, 90 k-points): 17 s on 4 vCPUs (Intel Xeon Platinum 8488C).", "Our DFT code, HSE06 single point with band energies (12 atoms, 36 k-points, bands at 9 k-points): 2.0 min on 16 vCPUs (AMD EPYC).", "Our DFT code, r²SCAN single point with band energies (12 atoms, 128 k-points, bands at 4 k-points): 21 s on 4 vCPUs (Intel Xeon).", "Our DFT code, r²SCAN DFPT Γ-point phonons, permittivity and Born charges with their ground state (12 atoms, 90 k-points, further k-points of its own for the field's response): 1.8 min on 4 vCPUs (Intel Xeon 6975P-C).", "pydefect, finite-size charge corrections, 74 runs: 2 to 5 s each on 4 vCPUs, summing to 2.8 min.", "Its runs, timed or not, include those on the perfect crystal, and the semilocal search for the defect's structures."]}}